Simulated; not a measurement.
{"formula": "SnO2", "space_group": "P4_2/mnm", "property": "a dopant's or impurity's charge states, levels and formation energy", "of": {"defect": "Na on Sn's site"}, "series": ["Guests on Sn's site in SnO2 (P4_2/mnm)", "Na on Sn's site in different crystals"], "results": {"r²SCAN": {"method": {"name": "r²SCAN supercell at one k-point, searched from several starting structures in PBEsol, corrected for its size, and set against HSE06's band edges, with the energies of the states that are stable or nearly so from a larger supercell of 144 atoms", "program": "VASP 6.6.1 for the supercells and the alignment of the band edges, and our DFT code for the host's permittivities, gap in HSE06 and competing phases, with our own scripts for the search, the relaxations and the size correction", "known_error": "As it's run here, against 16 measured levels of s and p elements on a site (12 in Si or Ge), this method was 0.09 eV off on average, or 7% of the gap (34% at worst), where guessing mid-gap is 31% off. That passed our mark. It gave no value for 2 more. The tests of the method as it's run here weren't blind: the calculation, and our rules for which values count, were refined after results on those cases had been seen, though nothing was fitted to them. Localised holes have come out as much as 0.8 eV too deep, which for Zn in Ga₂O₃ was 108% of the measured depth. Formation energies were checked only for 8 interstitial 3d metals in Si, and were 0.43 eV (16%) from measured ones on average, and mostly too low.", "formation_energies": "They are VASP's, all raised by 0.07 eV, which is our DFT code's difference from it on single points at a charge of −1, each with its own elements. That is because VASP's PAW files here are lighter. At a charge of 0 the shifted energy still lies about 0.11 eV above our DFT code's."}, "values": {"host_band_gap_in_HSE06_eV": 2.85, "stable_charges": [0, -1, -2, -3], "further_charges_may_be_stable": true, "transition_levels": [{"charges": "0/-1", "above_valence_band_eV": 1.01, "below_conduction_band_eV": 1.84}, {"charges": "-1/-2", "above_valence_band_eV": null, "below_conduction_band_eV": null}, {"charges": "-2/-3", "rests_on": "the carrier's orbital in the distorted cell without it, which avoids self-interaction", "above_valence_band_eV": 2.1, "below_conduction_band_eV": 0.75, "kind": "hole localised at the defect"}], "formation_energy_with_fermi_level_at_valence_band_top_eV": {"0": 7.07, "-1": 8.08, "-2": 9.54, "-3": 11.64}, "formation_energy_with_fermi_level_in_mid_gap_eV": 6.65, "growth_for_these_energies": {"favours_the_defect": "most", "chemical_potentials_from_elements_at_0_K_eV": {"Na": -2.42, "Sn": -3.41}, "in_equilibrium_with": ["O₂ gas at 1000 K and 1 bar", "solid Na₂SnO₃ from the Materials Project"]}, "unpaired_electrons": {"0": 1, "-1": 2, "-2": 1, "-3": 0}}, "bader_charges": {"method": "Bader's partition of r²SCAN's density in our DFT code, on VASP's structures and spins, in units of e. They are usually much smaller than formal charges.", "by_the_cell's_charge": {"+1": {"guest": 0.87, "atom_that_it_replaces": 2.63, "nearest_neighbours": [{"element": "O", "count": 6, "mean_charge": -0.98, "in_the_perfect_crystal": -1.31}]}, "0": {"guest": 0.86, "atom_that_it_replaces": 2.63, "nearest_neighbours": [{"element": "O", "count": 6, "mean_charge": -1.02, "in_the_perfect_crystal": -1.31}]}, "−1": {"guest": 0.87, "atom_that_it_replaces": 2.63, "nearest_neighbours": [{"element": "O", "count": 6, "mean_charge": -1.15, "in_the_perfect_crystal": -1.31}]}, "−3": {"guest": 0.87, "atom_that_it_replaces": 2.63, "nearest_neighbours": [{"element": "O", "count": 6, "mean_charge": -1.31, "in_the_perfect_crystal": -1.31}]}}}, "second_code": {"method": "Our DFT code repeated the stable states in r²SCAN as single points on VASP's structures and spins, with its own PAW files and its own energies of the elements. It then searched each for a lower electronic state, with the spin free and the atoms held. The structures, the band edges, any change in a larger supercell and any hydrogen-like estimate are taken from the first calculation, so those aren't checked. For a localised carrier only the closed shell at its structure was repeated, since its energy is taken from that.", "levels_above_valence_band": {"(0/−1)": {"VASP_eV": 1.01, "dft_eV": 1.12, "difference_as_percent_of_the_gap": 3.9}, "(−2/−3)": {"VASP_eV": 2.1, "dft_eV": 2.06, "difference_as_percent_of_the_gap": -1.4}}, "formation_energy_from_the_elements_in_mid_gap": {"VASP_eV": 7.58, "dft_eV": 7.65, "difference_as_percent": 0.9}, "search_by_charge": {"+1": "It found no state more than 0.05 eV lower.", "0": "It found no state more than 0.05 eV lower.", "−1": "It found no state more than 0.05 eV lower.", "−3": "It found no state more than 0.05 eV lower."}}}, "HSE06": {"method": {"name": "HSE06 supercell at one k-point, with the atoms relaxed from where r²SCAN left them after a search in PBEsol, and also from where the other hybrid did, and corrected for its size, with r²SCAN's changes of energy in a larger supercell of 144 atoms", "program": "Our DFT code, after the semilocal runs in VASP 6.6.1, with our own scripts for the search, the relaxations and the size correction", "known_error": "As it's run here, against 18 measured levels of s and p elements on a site (13 in Si or Ge), this method was 0.08 eV off on average, or 9% of the gap (36% at worst), and mostly too high, where guessing mid-gap is 32% off. That passed our mark. The tests of the method as it's run here weren't blind: the calculation, and our rules for which values count, were refined after results on those cases had been seen, though nothing was fitted to them. It usually binds a localised hole less deeply than the study in r²SCAN does."}, "values": {"host_band_gap_eV": 2.86, "stable_charges": null, "transition_levels": [{"charges": "+1/0", "above_valence_band_eV": null, "below_conduction_band_eV": null}, {"charges": "0/-1", "above_valence_band_eV": 1.37, "below_conduction_band_eV": 1.49}, {"charges": "-1/-2", "above_valence_band_eV": 1.56, "below_conduction_band_eV": 1.3}, {"charges": "-2/-3", "above_valence_band_eV": 1.7, "below_conduction_band_eV": 1.16}]}}, "DD-RSH-CAM": {"method": {"name": "DD-RSH-CAM supercell at one k-point, with the atoms relaxed from where r²SCAN left them after a search in PBEsol, and also from where the other hybrid did, and from its own state with a further hole, and corrected for its size, with r²SCAN's changes of energy in a larger supercell of 144 atoms", "program": "Our DFT code, after the semilocal runs in VASP 6.6.1, with our own scripts for the search, the relaxations and the size correction", "known_error": "As it's run here, against 16 measured levels of s and p elements on a site (13 in Si or Ge), this method was 0.10 eV off on average, or 10% of the gap (42% at worst), and mostly too high, where guessing mid-gap is 31% off. That passed our mark. It gave no value for 2 more. The tests of the method as it's run here weren't blind: the calculation, and our rules for which values count, were refined after results on those cases had been seen, though nothing was fitted to them. Localised holes have come out over 1 eV too deep, which for Li in MgO is over 150% of the measured depth."}, "values": {"host_band_gap_eV": 4.14, "stable_charges": null, "transition_levels": [{"charges": "+1/0", "above_valence_band_eV": null, "below_conduction_band_eV": null}, {"charges": "0/-1", "above_valence_band_eV": 2.27, "below_conduction_band_eV": 1.87}, {"charges": "-1/-2", "above_valence_band_eV": 2.84, "below_conduction_band_eV": 1.3}, {"charges": "-2/-3", "above_valence_band_eV": 3.06, "below_conduction_band_eV": 1.09}], "capture_of_a_carrier": {"charge_before": -1, "captures": "hole", "zero_phonon_line_eV": 2.27, "relaxation_energy_eV": 1.23, "mean_phonon_energy_meV": 62, "huang_rhys_factor": 19.7, "classical_barrier_to_nonradiative_capture_eV": 0.22, "emission_peak_if_radiative_eV": 1.04, "emission_width_at_300_K_eV": 0.71}}}}, "agreement": "This defect has no settled list of stable charges in HSE06 or DD-RSH-CAM, so the functionals aren't compared on those, or on whether it has donor or acceptor levels. Of the levels that can be compared, (0/−1) differs most: r²SCAN, HSE06 and DD-RSH-CAM put it 35%, 48% and 55% of the way up their gaps, and differ by 20% of the gap. Levels that aren't settled in r²SCAN, HSE06 and DD-RSH-CAM are left out of this comparison, and may differ more. These results aren't independent: the hybrids start from r²SCAN's structures and spins, from each other's, or from their own with a further hole, and try no other charge, and r²SCAN takes HSE06's band edges. At a charge of 0 their spins differ, with a net moment of 1 μB in r²SCAN, 1 μB in HSE06 and 3 μB in DD-RSH-CAM.", "formation_energy_from_the_elements_in_mid_gap": {"about": "The guest comes from its element at 0 K, and any atom that it replaces returns to its own, so no compound limits their chemical potentials. The Fermi level is in the middle of HSE06's gap, and each method has its own lowest charge there. The elements have r²SCAN's structures and magnetic orders in each method, but for weak moments and moves worth under 0.05 eV, and any change that r²SCAN found in a larger supercell is added in each, unless the notes on HSE06 say otherwise. Unless it's noted otherwise, the r²SCAN and rev-vdW-DF2 values are VASP's, shifted by our DFT code's difference from it on single points in r²SCAN. The HSE06 value comes from the same code and supercells as its levels, with no dispersion forces. The rev-vdW-DF2 value comes from single points in VASP on r²SCAN's structures and spins, at each charge within 0.5 eV of the lowest in r²SCAN. HSE06's and rev-vdW-DF2's formation energies haven't been checked against measurements.", "r²SCAN": {"program": "VASP, shifted towards our DFT code", "charge": -1, "energy_eV": 7.65}, "HSE06": {"no_value": "It isn't settled in this method."}, "rev-vdW-DF2": {"program": "VASP, shifted towards our DFT code", "charge": -1, "energy_eV": 7.11}, "agreement": {"on_the_sign": "they agree", "spread_eV": 0.54, "spread_as_percent_of_the_mean_size": 7}}, "explaining_quantities": {"about": "These are for the first supercell, and the charges that came out stable, except those whose energy is only an estimate. Each functional relaxes from the last one's structure, and stops once it's predicted to gain under 8 meV more (16 in r²SCAN, after its first step), so distances may be a few hundredths of an Å off its own minimum, or still the last one's. One k-point can split bonds that should be equal, by as much as 6% for a soft centre in a narrow gap, and so a splitting of that size doesn't show a real distortion. A guest's move off its site may be false too. Orbitals are Kohn–Sham ones at the supercell's one k-point, which misses the band edges, and count from that functional's own valence-band top with no correction for the cell's charge, so they aren't transition levels. The nearest atoms needn't all be bonded.", "host_band_edges_on_r²SCAN's_structure_with_the_mean_potentials_aligned": {"r²SCAN": {"valence_band_top_eV": 0.0, "conduction_band_bottom_eV": 1.8}, "HSE06": {"valence_band_top_eV": -0.92, "conduction_band_bottom_eV": 1.93}}, "host_static_permittivity_in_r²SCAN_principal_values": [9.6, 12.0, 12.0], "r²SCAN": {"moments_and_shares": "within VASP's atomic spheres", "nearest_atoms_of_the_replaced_atom_Å": {"O": [2.06, 2.06, 2.07, 2.07, 2.07, 2.07]}, "by_charge": {"+1": {"is_settled": false, "nearest_atoms_Å": {"O": [2.13, 2.13, 2.2, 2.2, 2.21, 2.21]}, "guest_off_its_site_Å": 0.0, "largest_move_of_a_host_atom_Å": 0.14, "the_cell's_moment_μB": 4, "moment_on_the_guest_μB": -0.01, "highest_filled_orbital": {"eV": -0.03, "percent_on_the_guest": 0}, "lowest_empty_orbital": {"eV": 0.01, "percent_on_the_guest": 0}}, "0": {"nearest_atoms_Å": {"O": [2.06, 2.1, 2.17, 2.21, 2.24, 2.34]}, "guest_off_its_site_Å": 0.26, "largest_move_of_a_host_atom_Å": 1.35, "the_cell's_moment_μB": 1, "moment_on_the_guest_μB": 0.0, "highest_filled_orbital": {"eV": 0.25, "percent_on_the_guest": 0}, "lowest_empty_orbital": {"eV": 0.81, "percent_on_the_guest": 0}}, "-1": {"nearest_atoms_Å": {"O": [2.14, 2.14, 2.21, 2.21, 2.21, 2.21]}, "guest_off_its_site_Å": 0.0, "largest_move_of_a_host_atom_Å": 0.15, "the_cell's_moment_μB": 2, "moment_on_the_guest_μB": 0.0, "highest_filled_orbital": {"eV": 0.13, "percent_on_the_guest": 0}, "lowest_empty_orbital": {"eV": 0.16, "percent_on_the_guest": 0}}, "-2": {"nearest_atoms_Å": {"O": [2.15, 2.15, 2.19, 2.2, 2.22, 2.29]}, "guest_off_its_site_Å": 0.04, "largest_move_of_a_host_atom_Å": 0.19, "percent_of_the_trapped_carrier_on_the_guest": 0}, "-3": {"nearest_atoms_Å": {"O": [2.15, 2.15, 2.22, 2.22, 2.22, 2.22]}, "guest_off_its_site_Å": 0.0, "largest_move_of_a_host_atom_Å": 0.16, "the_cell's_moment_μB": 0, "highest_filled_orbital": {"eV": 0.44, "percent_on_the_guest": 0}, "lowest_empty_orbital": {"eV": 3.04, "percent_on_the_guest": 0}}}}, "HSE06": {"moments_and_shares": "Hirshfeld's and Voronoi's, in our DFT code", "nearest_atoms_of_the_replaced_atom_Å": {"O": [2.06, 2.06, 2.06, 2.06, 2.06, 2.06]}, "by_charge": {"+1": {"is_settled": false, "nearest_atoms_Å": {"O": [2.15, 2.15, 2.21, 2.21, 2.21, 2.21]}, "guest_off_its_site_Å": 0.0, "largest_move_of_a_host_atom_Å": 0.15, "the_cell's_moment_μB": 4, "moment_on_the_guest_μB": 0.02, "highest_filled_orbital": {"eV": 0.09, "percent_on_the_guest": 0}, "lowest_empty_orbital": {"eV": 1.62, "percent_on_the_guest": 0}}, "0": {"is_settled": false, "nearest_atoms_Å": {"O": [2.05, 2.09, 2.17, 2.24, 2.28, 2.38]}, "guest_off_its_site_Å": 0.33, "largest_move_of_a_host_atom_Å": 1.42, "the_cell's_moment_μB": 1, "moment_on_the_guest_μB": 0.01, "highest_filled_orbital": {"eV": 0.24, "percent_on_the_guest": 0}, "lowest_empty_orbital": {"eV": 2.81, "percent_on_the_guest": 2}}, "-1": {"is_settled": false, "nearest_atoms_Å": {"O": [2.18, 2.18, 2.21, 2.22, 2.25, 2.25]}, "guest_off_its_site_Å": 0.01, "largest_move_of_a_host_atom_Å": 0.19, "the_cell's_moment_μB": 2, "moment_on_the_guest_μB": 0.01, "highest_filled_orbital": {"eV": 0.16, "percent_on_the_guest": 0}, "lowest_empty_orbital": {"eV": 2.04, "percent_on_the_guest": 0}}, "-2": {"is_settled": false, "nearest_atoms_Å": {"O": [2.17, 2.17, 2.19, 2.22, 2.24, 2.3]}, "guest_off_its_site_Å": 0.07, "largest_move_of_a_host_atom_Å": 0.18, "the_cell's_moment_μB": 1, "moment_on_the_guest_μB": 0.0, "highest_filled_orbital": {"eV": 0.31, "percent_on_the_guest": 0}, "lowest_empty_orbital": {"eV": 2.19, "percent_on_the_guest": 0}}, "-3": {"is_settled": false, "nearest_atoms_Å": {"O": [2.18, 2.18, 2.25, 2.25, 2.25, 2.25]}, "guest_off_its_site_Å": 0.0, "largest_move_of_a_host_atom_Å": 0.18, "the_cell's_moment_μB": 0, "highest_filled_orbital": {"eV": 0.35, "percent_on_the_guest": 0}, "lowest_empty_orbital": {"eV": 4.13, "percent_on_the_guest": 0}}}}, "DD-RSH-CAM": {"moments_and_shares": "Hirshfeld's and Voronoi's, in our DFT code", "nearest_atoms_of_the_replaced_atom_Å": {"O": [2.06, 2.06, 2.06, 2.06, 2.07, 2.07]}, "by_charge": {"+1": {"is_settled": false, "nearest_atoms_Å": {"O": [2.15, 2.15, 2.21, 2.21, 2.25, 2.25]}, "guest_off_its_site_Å": 0.0, "largest_move_of_a_host_atom_Å": 0.19, "the_cell's_moment_μB": 4, "moment_on_the_guest_μB": 0.02, "highest_filled_orbital": {"eV": 0.07, "percent_on_the_guest": 0}, "lowest_empty_orbital": {"eV": 3.9, "percent_on_the_guest": 1}}, "0": {"is_settled": false, "nearest_atoms_Å": {"O": [2.1, 2.22, 2.23, 2.23, 2.26, 2.26]}, "guest_off_its_site_Å": 0.12, "largest_move_of_a_host_atom_Å": 0.2, "the_cell's_moment_μB": 3, "moment_on_the_guest_μB": 0.01, "highest_filled_orbital": {"eV": 0.09, "percent_on_the_guest": 0}, "lowest_empty_orbital": {"eV": 4.09, "percent_on_the_guest": 1}}, "-1": {"is_settled": false, "nearest_atoms_Å": {"O": [2.19, 2.19, 2.24, 2.23, 2.25, 2.25]}, "guest_off_its_site_Å": 0.0, "largest_move_of_a_host_atom_Å": 0.19, "the_cell's_moment_μB": 2, "moment_on_the_guest_μB": 0.01, "highest_filled_orbital": {"eV": 0.2, "percent_on_the_guest": 0}, "lowest_empty_orbital": {"eV": 4.43, "percent_on_the_guest": 0}}, "-2": {"is_settled": false, "nearest_atoms_Å": {"O": [2.2, 2.2, 2.2, 2.24, 2.26, 2.32]}, "guest_off_its_site_Å": 0.09, "largest_move_of_a_host_atom_Å": 0.21, "the_cell's_moment_μB": 1, "moment_on_the_guest_μB": 0.0, "highest_filled_orbital": {"eV": 0.34, "percent_on_the_guest": 0}, "lowest_empty_orbital": {"eV": 4.4, "percent_on_the_guest": 0}}, "-3": {"is_settled": false, "nearest_atoms_Å": {"O": [2.21, 2.21, 2.27, 2.27, 2.27, 2.27]}, "guest_off_its_site_Å": 0.0, "largest_move_of_a_host_atom_Å": 0.21, "the_cell's_moment_μB": 0, "highest_filled_orbital": {"eV": 0.42, "percent_on_the_guest": 0}, "lowest_empty_orbital": {"eV": 5.49, "percent_on_the_guest": 0}}}}}, "structure": {"host": {"relaxed_in": "r²SCAN", "relaxed_by": "our DFT code", "cell": {"a": 4.759, "c": 3.201}, "sites": [["Sn", "2a", 0, 0, 0], ["O", "4f", 0.3059, 0.3059, 0]], "starting_structure": "a measured one from the Crystallography Open Database"}, "defect_in_r²SCAN": {"supercell_vectors_Å": [[9.519, 0.0, 0.0], [0.0, 9.519, 0.0], [0.0, 0.0, 9.603]], "the_16_nearest_atoms_from_the_guest_by_charge_Å": {"+1, not settled": [["O", -1.51, -1.51, 0.0], ["O", 1.51, 1.51, 0.0], ["O", 0.98, -0.97, 1.72], ["O", -0.97, 0.98, -1.72], ["O", -0.97, 0.97, 1.72], ["O", 0.98, -0.97, -1.72], ["Sn", 0.0, 0.01, 3.23], ["Sn", 0.01, -0.01, -3.23], ["O", -1.46, 3.31, 0.0], ["O", 1.46, -3.3, 0.0], ["O", -3.3, 1.46, 0.0], ["O", 3.31, -1.46, 0.0], ["Sn", -2.41, 2.41, 1.61], ["Sn", 2.41, -2.41, -1.61], ["Sn", -2.41, -2.41, 1.61], ["Sn", -2.41, -2.41, -1.61]], "0": [["O", -1.27, -1.62, 0.1], ["O", -0.65, 1.08, -1.68], ["O", -0.65, 1.01, 1.8], ["O", 2.0, 0.38, 0.88], ["O", 1.27, -0.93, -1.6], ["O", 1.5, -0.63, 1.68], ["Sn", 0.26, -0.02, -3.04], ["Sn", 0.14, 0.11, 3.35], ["O", -3.06, 1.44, 0.08], ["Sn", -2.12, 2.36, -1.54], ["Sn", -2.11, -2.41, -1.5], ["O", -1.25, 3.32, 0.08], ["Sn", -2.11, 2.34, 1.7], ["Sn", -2.14, -2.43, 1.65], ["O", -1.2, -1.49, -3.11], ["O", 1.7, -3.32, 0.1]], "-1": [["O", -1.51, -1.52, 0.0], ["O", 1.52, 1.51, 0.0], ["O", -0.97, 0.97, -1.72], ["O", 0.98, -0.97, 1.72], ["O", -0.97, 0.97, 1.73], ["O", 0.98, -0.98, -1.73], ["Sn", 0.0, 0.0, 3.2], ["Sn", 0.0, 0.0, -3.2], ["O", -3.32, 1.47, 0.0], ["O", -1.47, 3.32, 0.0], ["O", 1.47, -3.32, 0.0], ["O", 3.32, -1.47, 0.0], ["Sn", -2.38, -2.38, 1.59], ["Sn", 2.38, 2.38, 1.59], ["Sn", 2.38, 2.38, -1.59], ["Sn", -2.38, -2.38, -1.59]], "-2": [["O", 1.56, 1.48, 0.03], ["O", -1.48, -1.56, 0.03], ["O", -0.96, 0.96, -1.72], ["O", -0.95, 0.95, 1.75], ["O", 1.0, -1.0, -1.71], ["O", 1.01, -1.01, 1.78], ["Sn", 0.02, -0.02, -3.12], ["Sn", -0.05, 0.05, 3.25], ["O", -1.46, 3.31, 0.02], ["O", -3.31, 1.46, 0.02], ["O", 1.49, -3.34, 0.03], ["O", 3.34, -1.49, 0.03], ["Sn", -2.34, 2.34, -1.6], ["Sn", -2.33, 2.33, 1.62], ["Sn", -2.33, -2.38, -1.56], ["Sn", 2.38, 2.33, -1.56]], "-3": [["O", -1.52, -1.53, 0.0], ["O", 1.52, 1.52, 0.0], ["O", -0.98, 0.98, 1.74], ["O", 0.98, -0.98, 1.74], ["O", -0.98, 0.98, -1.74], ["O", 0.98, -0.98, -1.74], ["Sn", 0.0, 0.0, 3.16], ["Sn", 0.0, 0.0, -3.16], ["O", -1.48, 3.34, 0.0], ["O", 1.48, -3.34, 0.0], ["O", -3.34, 1.49, 0.0], ["O", 3.34, -1.48, 0.0], ["Sn", -2.36, -2.36, 1.58], ["Sn", -2.36, -2.36, -1.58], ["Sn", 2.36, 2.36, 1.58], ["Sn", 2.36, 2.36, -1.58]]}}}, "notes": {"on all the methods": ["Charges from +1 to −3 were calculated, in a supercell of 72 atoms whose images lie 9.5 Å apart. There, at one mean-value k-point, away from Γ, VASP relaxed 51 defect structures with PBEsol, and then, with r²SCAN, the best at each charge that the defect held. A relaxation stops, often at its first step in the second functional, once it is predicted to gain under 4 meV more in the first or 8 meV in the second (16 after its first step), and that gain is counted. One that runs out of steps may have up to 50 meV left. The size correction (after Kumagai and Oba) uses a static permittivity of 9.6 to 12.0 by axis. Of the structures in PBEsol, 28 began from random distortions, at charges of +1, 0, −1, −2 and −3. Where PBEsol left other forms near the best there, the lowest few were relaxed in r²SCAN too. That stage found no clearly lower state that is counted.", "Only the nearest neighbours are listed, so longer bonds may be left out.", "Every value leaves out spin–orbit coupling, which in r²SCAN hardly changes the host's gap.", "The host was relaxed with its symmetry kept. On a coarser k-mesh that both codes took, VASP's gap with the supercell's PAW files differs from our DFT code's in HSE06 by −0.016 eV (−0.5%), and in DD-RSH-CAM by −0.038 eV (−0.9%).", "DD-RSH-CAM's share of exact exchange comes from the electronic permittivity in r²SCAN, and wasn't made self-consistent. Fitted to the screening in the random-phase approximation on r²SCAN's bands, its inverse range is 1.46 Å⁻¹.", "The search can still miss a lower structure. In 91 settled defects of a random sample, twelve further random starting structures at each charge that they held lowered the least energy at some Fermi level by over 0.1 eV in 11, in r²SCAN's first supercell. The median of those falls was 0.4 eV (17% of the gap), and the largest 1.9 eV. Counting unstable charges too, 27 of 424 states fell by over 0.1 eV. This record's values include no such further random structures.", "To scale any error here, 0.1 eV is 3.5% of this crystal's gap in HSE06. The tests and other runs of ours that the methods' notes cite mostly used earlier builds of the programs."], "on r²SCAN": ["Aligned by the mean electrostatic potential, HSE06's valence-band top lies 0.92 eV below r²SCAN's, and its conduction-band bottom 0.13 eV above r²SCAN's, whose gap is 1.80 eV with the supercell's settings. Unless it is said below, a deep level stays put while those edges move, so its depth changes by that edge's shift.", "With r²SCAN, VASP also relaxed the states that are stable or nearly so in a larger supercell, of 144 atoms whose images lie 13.5 Å apart, and corrected them likewise. That changed their energies by 0.00 eV at +1, −0.04 eV at 0, −0.02 eV at −1, +0.05 eV at −2, +0.11 eV at −2 with the hole trapped and +0.16 eV at −3. The results include those changes, while the structures and the relaxation that follows a capture are the first cell's. Any other charge takes the change of the nearest one that was repeated without a trapped carrier. Counting from the valence-band top, the first cell alone gave (+1/0) at 0.91 eV; (0/−1) at 0.99 eV; (−1/−2) unsettled at 1.33 eV; (−2/−3) at 2.06 eV. Not all of that is settled.", "The level (−1/−2) isn't settled, since if the localised hole comes out too deep, it comes out too near the valence band. The crossing (−1/−3) doesn't depend on that, and lies 1.78 eV above the valence-band top. At the level (−2/−3) the hole is localised on a single O (one with 1 Na and 2 Sn neighbours). Its energy is taken from the orbital that it empties, in the distorted cell with that orbital filled, since r²SCAN would spread it out, and moves with the valence-band top from r²SCAN to HSE06.", "At a charge of −3, it has 6 O at 2.15 to 2.22 Å, where Sn had 6 O at 2.06 Å. At a charge of −1, with two unpaired electrons and 74% of the atoms' spin on six O, it has 6 O at 2.14 to 2.21 Å, where Sn had 6 O at 2.06 Å. At a charge of 0, with one unpaired electron and 73% of the atoms' spin on two O, it has 6 O at 2.06 to 2.34 Å, where Sn had 6 O at 2.06 Å, and lies 0.3 Å off the site, and one O atom has moved 1.4 Å off its site, and two O have formed a bond of 1.38 Å. At a charge of +1, with four unpaired electrons and 73% of the atoms' spin on six O, it has 6 O at 2.13 to 2.21 Å, where Sn had 6 O at 2.06 Å. At a charge of −2 the defect has the localised hole. 84% of its orbital is on one O. The O's 2 bonds to Sn, of 1.96 to 1.98 Å, lengthen by 0.11 Å, and its bond to Na, of 2.22 Å, lengthens by 0.06 Å.", "At a charge of 0 the defect can capture an electron from the conduction-band bottom, which frees 1.84 eV. Its luminescence isn't settled, since with the atoms held the charge of −1 didn't stay on the defect, so these numbers are only for information. The atoms then move, by 7.5 amu^½ Å in mass-weighted distance, and give 2.91 eV to phonons, which is more than that, so it gives off no light. Of that relaxation, 0.12 eV is the correction for the cell's size, mostly for the ions' polarisation beyond it. The motion and its forces are only those within the cell. Any error in HSE06's gap passes into these energies. So this capture's relaxation may include a step from one well to another, which one pair of parabolas doesn't describe, and no phonon energy, Huang–Rhys factor, barrier or width is given.", "At a charge of +1, but for the move of the valence-band top to HSE06's, holes are bound hardly more deeply than in the perfect crystal, if at all, and may lie on the host. So that charge isn't counted. By this method a hole also traps itself in the perfect crystal, by 0.19 eV, so no more than the rest of its depth binds it to the defect. Whether a charge more positive than 0 is stable isn't known, since that turns on an energy that this method can't give.", "These numbers aren't settled, and are only for information. With the Fermi level at the valence-band top, the formation energy came out at 6.21 eV at a charge of +1. Counted from the valence-band top, the runs put the level (+1/0) at 0.86 eV and the level (−1/−2) at 1.46 eV.", "O₂ is taken as no richer than at 1000 K and 1 bar, and all else is at 0 K.", "The size correction reaches 2.3 eV in the first supercell, so the energy at a charge of −3 is less sure. HSE06 often makes so wide a gap too narrow, by a few tenths of an eV or, in the widest, by over 2 eV, so levels may lie further from one edge or both than is given, and one just inside the true gap may be missed. The edges' error also passes into the formation energies of charged states, and of those with a shallow or localised carrier.", "The chemical potentials rest on energies at 0 K in r²SCAN, by our DFT code, of the elements, the host and any competing phases, each relaxed within its symmetry and searched for lower magnetic states in small cells. Those phases were picked from lists of known and predicted crystals by earlier calculations and learned potentials' estimates, so one may have been missed. Unmeasured cells that seem to be only the host with a little of the guest weren't counted.", "The potentials depend on a compound of which our lists have no measured structure. If it isn't really so stable, the defect would usually cost less.", "Between the charges +1 and 0 this Na's Bader charge changes by only 0.01 e, so the carriers that make that difference probably lie mostly on the host's atoms.", "Between the charges 0 and −1 this Na's Bader charge changes by only 0.01 e, so the carriers that make that difference probably lie mostly on the host's atoms.", "Between the charges −1 and −3 this Na's Bader charge changes by only 0.01 e, so the carriers that make that difference probably lie mostly on the host's atoms."], "on HSE06": ["Our DFT code then relaxed the perfect cell and seven of the defect's structures in HSE06, on the same lattice. The perfect cell's atoms hardly moved. The valence-band top and the gap of 2.86 eV are HSE06's by our DFT code for the crystal's own cell, whose atoms were relaxed likewise, but on a k-mesh and with its symmetry kept. That widened the gap by 0.01 eV.", "The study in r²SCAN has these doubts. At a charge of +1, but for the move of the valence-band top to HSE06's, holes are bound hardly more deeply than in the perfect crystal, if at all, and may lie on the host. So that charge isn't counted. By this method a hole also traps itself in the perfect crystal, by 0.19 eV, so no more than the rest of its depth binds it to the defect. Whether a charge more positive than 0 is stable isn't known, since that turns on an energy that this method can't give. The hybrid started only from its structures and what those became in the other hybrid, so a level beside a charge of +1 isn't settled here either.", "At each structure's end our DFT code searched for a lower electronic state, with the net spin free. The atoms were held in that search, so it can miss a state that is lower only once they have moved. For the states that count it found none more than 0.03 eV lower.", "At a charge of −1 the defect was also relaxed from the structure and spin that it first had in DD-RSH-CAM, which gave no clearly lower state that it holds tightly.", "With r²SCAN, VASP also relaxed the states that are stable or nearly so in a larger supercell, of 144 atoms whose images lie 13.5 Å apart, and corrected them likewise. That changed their energies by 0.00 eV at +1, −0.04 eV at 0, −0.02 eV at −1, +0.11 eV at −2 and +0.16 eV at −3. HSE06 wasn't run in that cell, and its energies at those charges are given the same changes. Any other charge takes the change of the nearest one that was repeated without a trapped carrier. Where its own hole is spread and not trapped, that state takes the change of the one without it.", "As the Fermi level rises through the gap, the defect's charge seems to go from +1 to 0, then −1, then −2, then −3. (+1/0) isn't settled, and came out 0.20 eV above the valence-band top and 2.66 eV below the conduction-band bottom. (0/−1) lies 1.37 eV above the valence-band top and 1.49 eV below the conduction-band bottom. (−1/−2) lies 1.56 eV above the valence-band top and 1.30 eV below the conduction-band bottom. (−2/−3) lies 1.70 eV above the valence-band top and 1.16 eV below the conduction-band bottom.", "Counting from the valence-band top, the study from r²SCAN's energies, in HSE06's gap of 2.85 eV on r²SCAN's structure, has (+1/0) at 0.86 eV; (0/−1) at 1.01 eV; (−1/−2) unsettled at 1.46 eV; (−2/−3) at 2.10 eV. That study's energy at a charge of −2 isn't plain r²SCAN's, whose self-interaction tends to spread a carrier. The trapped hole's energy is taken from its orbital, as calculated in the same structure without that carrier. Not all of that study's levels are settled.", "At a charge of −3, it has 6 O at 2.18 to 2.25 Å, where Sn had 6 O at 2.06 Å. At a charge of −2, with one unpaired electron and 86% of the atoms' spin on one O, it has 6 O at 2.17 to 2.30 Å, where Sn had 6 O at 2.06 Å. At a charge of −1, with two unpaired electrons and 86% of the atoms' spin on two O, it has 6 O at 2.18 to 2.25 Å, where Sn had 6 O at 2.06 Å. At a charge of 0, with one unpaired electron and 87% of the atoms' spin on two O, it has 6 O at 2.05 to 2.38 Å, where Sn had 6 O at 2.06 Å, and lies 0.3 Å off the site, and one O atom has moved 1.4 Å off its site, and two O have formed a bond of 1.30 Å. At a charge of +1, with four unpaired electrons and 84% of the atoms' spin on four O, it has 6 O at 2.15 to 2.21 Å, where Sn had 6 O at 2.06 Å.", "The defect's own relaxation in HSE06 gained 0.60 eV at +1, 0.15 eV at 0, 0.67 eV at −1, 0.04 eV at −2 and 0.03 eV at −3. With self-interaction taken out, the study in r²SCAN traps a hole 2.10 eV from the valence-band top, at a charge of −2. Methods can differ by half an eV or more on such a carrier, even on one structure.", "At a charge of 0 the defect can capture an electron from the conduction-band bottom, which frees 1.49 eV. Its luminescence isn't settled, since with the atoms held the charge of −1 didn't stay on the defect, so these numbers are only for information. The atoms then move, by 7.9 amu^½ Å in mass-weighted distance, and give 2.63 eV to phonons, which is more than that, so it gives off no light. Of that relaxation, 0.14 eV is the correction for the cell's size, mostly for the ions' polarisation beyond it. The motion and its forces are only those within the cell. Any error in HSE06's gap passes into these energies. So this capture's relaxation may include a step from one well to another, which one pair of parabolas doesn't describe, and no phonon energy, Huang–Rhys factor, barrier or width is given.", "The charges −1 and −2 are stable by 0.09 eV at most, which is within this method's error, so they may not all be stable. HSE06 often makes so wide a gap too narrow, by a few tenths of an eV or, in the widest, by over 2 eV, so levels may lie further from one edge or both than is given, and one just inside the true gap may be missed.", "The search can miss holes that are trapped on separate anions, and the hybrid was given a further start for them only where its notes say so, on one choice of atoms. So a state with several holes may lie lower than any here, by some tenths of an eV or more, which would move or add levels on the valence band's side."], "on DD-RSH-CAM": ["Our DFT code then relaxed the perfect cell and eight of the defect's structures in DD-RSH-CAM, on the same lattice. The perfect cell's atoms moved by up to 0.01 Å, which gained 0.02 eV, and the defect's structures were given the same moves beforehand. The valence-band top and the gap of 4.14 eV are DD-RSH-CAM's by our DFT code for the crystal's own cell, whose atoms were relaxed likewise, but on a k-mesh and with its symmetry kept. That widened the gap by 0.02 eV. DD-RSH-CAM's share of exact exchange falls from 100% at short range to 24% at long range, which is the inverse of the crystal's electronic permittivity, and is half way between at 0.3 Å.", "The study in r²SCAN has these doubts. At a charge of +1, but for the move of the valence-band top to HSE06's, holes are bound hardly more deeply than in the perfect crystal, if at all, and may lie on the host. So that charge isn't counted. By this method a hole also traps itself in the perfect crystal, by 0.19 eV, so no more than the rest of its depth binds it to the defect. Whether a charge more positive than 0 is stable isn't known, since that turns on an energy that this method can't give. But for a further hole, the hybrid started only from its structures and what those became in the other hybrid, so a level beside a charge of +1 isn't settled here either.", "At each structure's end our DFT code searched for a lower electronic state, with the net spin free. The atoms were held in that search, so it can miss a state that is lower only once they have moved. For the states that count it found none more than 0.03 eV lower.", "At a charge of −1 the defect was also relaxed from the structure and spin that it first had in HSE06, which gave no clearly lower state that it holds tightly. At a charge of 0 the defect was also relaxed from this hybrid's state at a charge of −1, with a further hole put on another O nearby, which gave the state that counts, whose gain on relaxing is from there. It takes the larger supercell's change at −1, whatever is said of its own charge.", "With r²SCAN, VASP also relaxed the states that are stable or nearly so in a larger supercell, of 144 atoms whose images lie 13.5 Å apart, and corrected them likewise. That changed their energies by 0.00 eV at +1, −0.04 eV at 0, −0.02 eV at −1, +0.11 eV at −2 and +0.16 eV at −3. DD-RSH-CAM wasn't run in that cell, and its energies at those charges are given the same changes. Any other charge takes the change of the nearest one that was repeated without a trapped carrier. Where its own hole is spread and not trapped, that state takes the change of the one without it.", "As the Fermi level rises through the gap, the defect's charge seems to go from +1 to 0, then −1, then −2, then −3. (+1/0) isn't settled, and came out 1.83 eV above the valence-band top and 2.31 eV below the conduction-band bottom. (0/−1) lies 2.27 eV above the valence-band top and 1.87 eV below the conduction-band bottom. (−1/−2) lies 2.84 eV above the valence-band top and 1.30 eV below the conduction-band bottom. (−2/−3) lies 3.06 eV above the valence-band top and 1.09 eV below the conduction-band bottom.", "Counting from the valence-band top, the study from r²SCAN's energies, in HSE06's gap of 2.9 eV, has (+1/0) at 0.86 eV; (0/−1) at 1.01 eV; (−1/−2) unsettled at 1.46 eV; (−2/−3) at 2.10 eV. That puts (+1/0) 1.99 eV, (0/−1) 1.84 eV and (−2/−3) 0.75 eV below HSE06's conduction-band bottom. That study's energy at a charge of −2 isn't plain r²SCAN's, whose self-interaction tends to spread a carrier. The trapped hole's energy is taken from its orbital, as calculated in the same structure without that carrier. Not all of that study's levels are settled.", "At a charge of −3, it has 6 O at 2.21 to 2.27 Å, where Sn had 6 O at 2.06 Å. At a charge of −2, with one unpaired electron and 90% of the atoms' spin on one O, it has 6 O at 2.20 to 2.32 Å, where Sn had 6 O at 2.06 Å. At a charge of −1, with two unpaired electrons and 90% of the atoms' spin on two O, it has 6 O at 2.19 to 2.25 Å, where Sn had 6 O at 2.06 Å. At a charge of 0, with three unpaired electrons and 91% of the atoms' spin on three O, it has 6 O at 2.10 to 2.26 Å, where Sn had 6 O at 2.06 Å. At a charge of +1, with four unpaired electrons and 91% of the atoms' spin on four O, it has 6 O at 2.15 to 2.25 Å, where Sn had 6 O at 2.06 Å.", "The defect's own relaxation in DD-RSH-CAM gained 1.09 eV at +1, 0.69 eV at 0, 1.07 eV at −1, 0.10 eV at −2 and 0.09 eV at −3. With self-interaction taken out, the study in r²SCAN traps a hole 2.10 eV from the valence-band top, at a charge of −2. Methods can differ by half an eV or more on such a carrier, even on one structure.", "At a charge of −1 the defect can capture a hole from the valence-band top, which frees 2.27 eV. The atoms then move, by 2.2 amu^½ Å in mass-weighted distance, and give 1.23 eV to phonons, so the emission peaks at 1.04 eV. Of that relaxation, 0.31 eV is the correction for the cell's size, mostly for the ions' polarisation beyond it. The motion and its forces are only those within the cell. By the forces that set off that motion, the phonons' mean energy is 62 meV, and so the Huang–Rhys factor is 20. That makes the band 0.65 eV wide at half its height in the cold, and 0.71 eV at 300 K. The two states' parabolas cross 0.22 eV up, which is the classical barrier to capture without light. Any error in DD-RSH-CAM's gap passes into these energies. Stiff modes rule the phonons' mean energy, so the Huang–Rhys factor is a lower bound. This hybrid's light, as it's calculated here, wasn't checked against measurement.", "The charge −2 is stable by only 0.11 eV, which is within this method's error, so it may not be stable at all. In our tests on oxides of Zn, Cd or main-group metals, DD-RSH-CAM's gap was usually wider than the measured one, in nine of them by 0.7 eV on average. So this gap may be too wide, and levels may lie nearer one edge or both than is given.", "The search can miss holes that are trapped on separate anions, and the hybrid was given a further start for them only where its notes say so, on one choice of atoms. So a state with several holes may lie lower than any here, by some tenths of an eV or more, which would move or add levels on the valence band's side.", "A further hole began with its spin parallel to the others. "]}, "run_times": ["HSE06 single point, with a search for lower states, in our DFT code (72 atoms): 282 s on 8 vCPUs (AMD EPYC).", "HSE06 relaxation, with a search for lower states, in our DFT code (72 atoms): 135 s on 8 vCPUs (AMD EPYC).", "HSE06 band edges of the host in our DFT code (6 atoms): 7 s on 16 vCPUs (AMD EPYC).", "HSE06 relaxation of the host's own cell in our DFT code (6 atoms): 16 s on 8 vCPUs (AMD EPYC).", "HSE06 band edges of the host in our DFT code (6 atoms): 15 s on 8 vCPUs (AMD EPYC).", "HSE06 relaxation, with a search for lower states, in our DFT code, 7 runs (72 atoms): 15 to 46 s each on one H200.", "DD-RSH-CAM single point, with a search for lower states, in our DFT code, 2 runs (72 atoms): 334 to 1,429 s each on 8 vCPUs (AMD EPYC, Intel Xeon).", "DD-RSH-CAM relaxation, with a search for lower states, in our DFT code, 2 runs (72 atoms): 217 to 6,608 s each on 8 vCPUs (AMD EPYC, Intel Xeon).", "DD-RSH-CAM band edges of the host in our DFT code (6 atoms): 11 s on 16 vCPUs (AMD EPYC).", "DD-RSH-CAM relaxation of the host's own cell in our DFT code (6 atoms): 16 s on 8 vCPUs (AMD EPYC).", "DD-RSH-CAM band edges of the host in our DFT code (6 atoms): 15 s on 8 vCPUs (AMD EPYC).", "DD-RSH-CAM relaxation, with a search for lower states, in our DFT code, 7 runs (72 atoms): 21 to 96 s each on one H200.", "HSE06 single point, with a search for lower states, in our DFT code (72 atoms): 13 s on one H200.", "HSE06 single point of a reference in our DFT code, 2 runs (1 to 2 atoms): 18 to 22 s each on 8 vCPUs (AMD EPYC).", "r²SCAN single point, with a search for lower states, in our DFT code, 6 runs (72 atoms): 30 to 150 s each on 8 vCPUs (AMD EPYC).", "r²SCAN single point of a reference in our DFT code, 2 runs (1 to 2 atoms): 3 to 4 s each on 8 vCPUs (AMD EPYC)."]}